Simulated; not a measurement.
{"formula": "NpI3Cl", "space_group": "Cmcm", "property": "Mössbauer parameters", "of": {"nucleus": "237Np"}, "method": {"name": "r²SCAN+rVV10", "program": "dft", "known_error": "In our tests its isomer shifts missed 6 measured ones by 6 mm/s on average, of a range of 92."}, "notes": ["The parameters are for atoms at rest. They are calculated with harder PAW data than usual. Velocities are for the γ ray of 59.54 keV. The coupling is eQVzz, for the ground level's tabulated quadrupole moment Q of +3886 mb (Stone, IAEA, INDC(NDS)-0833, 2021).", "The isomer shift is against NpAl₂, from the density at the nucleus by a straight line that is fitted to the measured shifts of 6 sites. So few sites, of which only one is in a metal, make the known error itself unsure. The one of Np(VI) was missed by 16 mm/s when it was left out of the fit. We haven't compared this nucleus's calculated couplings with measured ones.", "Spin–orbit coupling is left out, which can move the gradients at and beside Np and I. In our tests it moved some heavy elements' by next to nothing, and Bi's in Bi₂Se₃ by over half.", "The gradients are those of the magnetic state, whose order, uneven filling of the orbitals or slight distortion can give a site a gradient or an asymmetry that the structure's symmetry forbids.", "The remaining notes are on the crystal's structure and ground state.", "A partly filled 5f shell has several states in r²SCAN, and a calculation can end in one that is up to 0.1 eV per atom above the lowest, with another gap and another ranking of the magnetic orders.", "The ground state's moments on neptunium are the spins alone, without the orbital moments that spin–orbit coupling brings. The real moments on neptunium, and their order, may be quite different, or they may vanish.", "r²SCAN puts the filled 5f levels of neptunium too high and the empty ones too low, so the real gap may be much wider than r²SCAN's, as it was by 1.5 to 2 eV in our tests of three dioxides.", "With spin–orbit coupling a gap in r²SCAN+rVV10 is usually too narrow, so it needn't be nearer the real one than the gap without.", "r²SCAN+rVV10 can choose the wrong magnetic order, or give one to a crystal that really has none."], "caution": "The crystal's structure or ground state is in some doubt; see the notes after the results.", "structure": {"cell": {"a": 4.399, "b": 17.022, "c": 11.018}, "sites": [["Np", "4c", 0, 0.1238, 0.25], ["I", "4c", 0, 0.9535, 0.25], ["I", "8f", 0, 0.3759, 0.5555], ["Cl", "4c", 0, 0.2698, 0.25]], "relaxed_in": "r²SCAN+rVV10", "starting_structure": "a calculated one from the Alexandria database"}, "values": {"sites": {"Np": {"isomer_shift_mm_per_s": 1, "quadrupole_coupling_mm_per_s": null}}}, "ground_state": {"method": "r²SCAN+rVV10", "program": "dft", "energy_above_hull_meV_per_atom": 83, "magnetic_order": "antiferromagnetic", "kind_of_order_is_decided_in_this_method": false}, "notes_on_the_results": {"notes": ["At Np the calculation gives a quadrupole coupling eQVzz of −54.23 mm/s, from Vzz = −27.7 along b (towards a neighbouring Cl) and η = 0.06, with Vzz in 10²¹ V/m².", "No quadrupole coupling is given as a value, since the f shell may be partly filled, and this calculation can't be relied on for which of its orbitals are filled.", "No hyperfine field is given, since at Np it usually comes mostly from the 5f electrons' orbital moment, which needs spin–orbit coupling.", "The remaining notes are on the crystal's structure and ground state.", "The ground state's band edges weren't searched for again with spin–orbit coupling, so its gap with that may be too wide.", "Its orders lie further apart than couplings of spins could put them, mostly by their fillings of the 5f orbitals, so the order is in doubt."]}, "run_times": {"this_property": ["r²SCAN+rVV10 single point with electric field gradients (20 atoms, 96 k-points, spin-polarised, 800 eV cutoff): 3.1 min on 32 vCPUs (AMD EPYC)."]}}